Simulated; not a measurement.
{"formula": "BaYAu", "space_group": "P4/nmm", "property": "Bader charges", "method": {"name": "r²SCAN, with Bader's analysis of the density", "program": "our DFT code", "known_error": "In our tests on over 100 crystals, our DFT code's and VASP's mean charges of an element differed by 0.01 e in the median, and by about 0.3 e at most, in perchlorates, where our DFT code's match a calculation with all the electrons."}, "notes": ["A Bader charge is not an oxidation state: in a salt it's usually smaller, and in an alloy it also counts how the atoms share the space.", "Our own script averages the atoms' charges, and gives any maximum of the density on a bond between two like atoms of a non-metal or metalloid to those atoms.", "Electrons between the atoms, as in an electride, count as an atom's unless the density has a maximum there.", "The values leave out spin–orbit coupling."], "values": {"mean_charges_e": {"Ba": 0.98, "Y": 1.46, "Au": -2.45}, "mean_basin_volumes_Å3": {"Ba": 34.8, "Y": 19.5, "Au": 47.2}}, "structure": {"origin_choice": 2, "cell": {"a": 5.134, "c": 7.703}, "sites": [["Ba", "2c", 0.25, 0.25, 0.3847], ["Y", "2a", 0.75, 0.25, 0], ["Au", "2c", 0.25, 0.25, 0.8156]], "relaxed_in": "r²SCAN", "starting_structure": "a calculated one from the Alexandria database"}, "ground_state": {"method": "r²SCAN", "program": "our DFT code", "energy_above_hull_meV_per_atom": 60, "magnetic_order": "none"}, "run_times": {"this_property": ["Our DFT code, r²SCAN single point with Bader charges (6 atoms, 490 k-points): 16 s on 4 vCPUs (AMD EPYC)."]}}